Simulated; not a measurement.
{"formula": "ZrSiSb2", "space_group": "Pm", "property": "orbital make-up of the electronic states", "method": {"name": "r²SCAN, with Löwdin's projections of the states", "program": "our DFT code", "known_error": "In our tests on 61 crystals, our DFT code and VASP agreed within 0.05 eV on a centre and 1 point on a share nine times in ten, but another choice of orbitals often changes a share by 10 to 60% of itself, and typically moves a centre by 0.1 eV, or by 0.3 for an early metal's d and 0.7 for a metal's p."}, "notes": ["Our DFT code projects the states on free atoms' orbitals, made orthogonal by Löwdin's method, and our own script averages over energy, so counts and shares are approximate.", "A shell's centre is the mean energy of the middle 80% of its filled states, over all its element's atoms, and its marks are the means around their 10% and 90% points. Its count includes its share of the bonds, so a formally empty shell has one too.", "Energies are from the Fermi level, and states are counted down to −17 eV. A shell may have gaps between its marks, so its centre is a mean and needn't be a level. Weight in a distant band can pull a mark far out, and the centre too.", "Densities of states are of both spins, and are converged to about 5%, except beside narrow peaks and in dips. Those at the Fermi level are averaged over about 0.1 eV, so beside a steep edge they take in its tail.", "The rest of the states lies in shells that aren't named, such as most elements' outer s, or in no orbital, as between the atoms. Most metals' empty p shells aren't projected on, so their neighbours' counts and shares take in part of that weight.", "These states are calculated without spin–orbit coupling, which would split Sb 5p."], "values": {"filled_shells": {"Zr 4d": {"electrons_per_atom": 3.2, "centre_eV": -2.73, "lower_mark_eV": -7.2, "upper_mark_eV": -1.1}, "Si 3p": {"electrons_per_atom": 2.7, "centre_eV": -4.16, "lower_mark_eV": null, "upper_mark_eV": -1.4}, "Sb 5s": {"electrons_per_atom": 1.6, "centre_eV": -9.67, "lower_mark_eV": -11.9, "upper_mark_eV": -4.9}, "Sb 5p": {"electrons_per_atom": 3.4, "centre_eV": -3.37, "lower_mark_eV": -7.2, "upper_mark_eV": -1.3}}, "states_at_the_fermi_level_per_eV_per_atom": 0.046, "mean_states_per_eV_per_atom_in_ranges_from_the_fermi_level": {"−1.5 to 0 eV": 0.33, "−0.3 to 0 eV": 0.048, "0 to 0.3 eV": 0.1, "0 to 1.5 eV": 0.5}, "shares_at_the_fermi_level_percent": {"Sb 5p": 41, "Zr 4d": 31, "Si 3p": 11, "Sb 5s": 4, "the rest": 13}, "states_at_the_fermi_level_per_eV_per_atom_of_its_element": {"Zr 4d": 0.057, "Si 3p": 0.021, "Sb 5s": 0.003, "Sb 5p": 0.037}}, "structure": {"cell": {"a": 4.172, "b": 3.971, "c": 5.812, "beta": 110.97}, "sites": [["Zr", "1a", 0, 0, 0], ["Si", "1b", 0.0851, 0.5, 0.3563], ["Sb", "1a", 0.6872, 0, 0.4192], ["Sb", "1b", 0.4161, 0.5, 0.8293]], "relaxed_in": "r²SCAN", "starting_structure": "a calculated one from the Alexandria database"}, "ground_state": {"method": "r²SCAN", "program": "our DFT code", "energy_above_hull_meV_per_atom": 56, "magnetic_order": "none"}, "notes_on_the_results": {"notes": ["Part of Si 3p lies far down, among the s bands, which pull its lower mark down to −10.0 eV, so that isn't given as a value.", "Within 1.5 eV of the Fermi level the density of states, per eV and atom and averaged over about 0.1 eV, is highest (1.00) at +1.40 eV. Within 1.5 eV of the Fermi level it is lowest (0.026) at −0.05 eV."]}, "run_times": {"this_property": ["Our DFT code, r²SCAN single point with density of states (4 atoms, 567 k-points, 3,468-point k-mesh for the density of states): 23 s on 16 vCPUs (AMD EPYC)."]}}